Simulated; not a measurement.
{"formula": "Sc3BiSb2", "space_group": "Immm", "property": "band gap", "method": {"name": "HSE06, without phonons or spin–orbit coupling, but for the values that name the coupling", "program": "dft", "known_error": "In our tests HSE06 closed several narrow gaps, of up to 0.3 eV, and an optical one of 0.75 eV. A zero can also be false where the real crystal has a lower symmetry."}, "structure": {"cell": {"a": 4.17, "b": 5.902, "c": 12.525}, "sites": [["Sc", "2a", 0, 0, 0], ["Sc", "4i", 0, 0, 0.3293], ["Bi", "2d", 0.5, 0, 0.5], ["Sb", "4j", 0.5, 0, 0.1654]], "relaxed_in": "r²SCAN+rVV10", "starting_structure": "a calculated one from the Alexandria database"}, "values": {"band_gap_eV": 0.0, "band_gap_with_spin_orbit_eV": 0.0}, "ground_state": {"method": "r²SCAN+rVV10", "program": "dft", "energy_above_hull_meV_per_atom": 6, "band_gap_eV": 0.0, "band_gap_with_spin_orbit_eV": 0.0, "magnetic_order": "none"}, "notes_on_the_results": {"notes": ["When HSE06 is made self-consistent with spin–orbit coupling, there is still no gap."]}, "run_times": {"this_property": ["HSE06 single point with band energies (6 atoms, 135 k-points, bands at 5 k-points): 19 s on 16 vCPUs (AMD EPYC).", "r²SCAN+SOC single point with band energies (6 atoms, 200 k-points, with a search for the band edges over many further k-points): 25 s on 16 vCPUs (AMD EPYC).", "HSE06+SOC single point with band energies (6 atoms, 135 k-points, bands at 3 k-points): 2.5 min on 16 vCPUs (AMD EPYC).", "r²SCAN single point, 2 runs (6 atoms): 6 s (64 k-points) and 12 s (560 k-points) on 4 vCPUs (AMD EPYC).", "r²SCAN single point with band energies (6 atoms, 320 k-points, bands at 249 k-points): 8 s on 16 vCPUs (AMD EPYC).", "Together these used 56 vCPU-minutes."]}}